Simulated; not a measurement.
{"formula": "CoF2", "space_group": "P4_2/mnm", "property": "the thermal expansion, the Grüneisen parameter, and the volume and bulk modulus when warm", "method": {"name": "quasi-harmonic phonons, starting from the crystal as relaxed in r²SCAN+U (U = 2.3 eV on Co)", "program": "The DFT code; the learned potential PET-OMat", "settings": {"functional": "r2SCAN+U", "axes": false}, "run_in": "r²SCAN+U", "by_quantity": ["bulk modulus: r²SCAN+U, Reuss's bound at 300 K", "Grüneisen parameter: r²SCAN+U, quasi-harmonic to first order, at 300 K", "heat capacity: r²SCAN+U, quasi-harmonic to first order, at constant pressure, with the electrons' part, if any, at 300 K", "linear thermal expansion: r²SCAN+U, quasi-harmonic to first order, at 300 K; a mean over directions", "mean linear thermal expansion: r²SCAN+U, quasi-harmonic to first order; a mean over directions"], "in_general": "Phonons at a few wavevectors are calculated with the crystal pulled and pushed, after relaxing it in the chosen functional. Grüneisen's relation gives the expansion, at the volume of 0 K. Further anharmonicity and magnetic disorder are left out. For 50 simple crystals at 300 K, PBEsol and r²SCAN were typically 5–10% off measurement, and one time in ten a quarter off (Adachi, 2009; Corruccini and Gniewek, 1961; others). The DFT code gives the forces and stresses. Our own scripts take the compliance and the phonons by finite differences, and sum over the modes. Learned potentials, on structures that they relaxed, usually guide the choice of wavevectors and swelling.", "caveats": ["Learned potentials only chose its wavevectors and screened its stability.", "This first-order formula was chosen here over the full quasi-harmonic one because it matched measured expansions better, and this crystal may have been among those compared."]}, "values": {"mean_linear_thermal_expansion_at_300_K_by_r²SCAN+U_in_10⁻⁶/K": 7.3, "mean_linear_thermal_expansion_from_300_to_1000_K_by_r²SCAN+U_in_10⁻⁶/K": 9.0, "mean_Grüneisen_parameter_at_300_K_by_r²SCAN+U": 0.81, "thermal_pressure_coefficient_at_300_K_by_r²SCAN+U_in_MPa/K": 2.43, "Reuss_bulk_modulus_at_300_K_by_r²SCAN+U_in_GPa": "109.1 (and 114.2 at 0 K without vibrations)", "heat_capacity_at_constant_pressure_at_300_K_by_r²SCAN+U_in_J/(K·mol_of_atoms)": 21.5, "volume_at_300_K_with_vibrations_by_r²SCAN+U_in_Å³_per_atom": "11.82 (and 11.69 without them)", "mean_linear_thermal_expansion_at_300_K_in_the_full_quasi-harmonic_approximation_by_r²SCAN+U_in_10⁻⁶/K": 7.7, "share_of_the_positive_part_of_the_expansion_at_300_K_that_modes_with_a_negative_Grüneisen_parameter_cancel_by_r²SCAN+U_in_%": 21}, "structure": {"cell": {"a": 4.689, "c": 3.189}, "sites": [["Co", "2a", 0, 0, 0], ["F", "4f", 0.3042, 0.3042, 0]], "relaxed_in": "r²SCAN+U (U = 2.3 eV on Co)", "starting_structure": "a measured one from the Crystallography Open Database"}, "notes_on_the_results": {"notes": ["Thermal expansion, quasi-harmonic to first order, in the DFT code with r²SCAN+U. The phonons are frozen waves at 6 special wavevectors, in supercells of up to 36 atoms, with the crystal pulled and pushed by up to 0.8%. As a check, a set that samples the zone more coarsely (one special wavevector, in a supercell of 24 atoms) gives a mean coefficient of 7.6 × 10⁻⁶/K and a mean Grüneisen parameter of 0.83. Both sets were chosen by the learned potential PET-OMat, which gives 9.4 × 10⁻⁶/K for the mean coefficient, on a structure that the potential relaxed and DFT didn't.", "At 300 K the mean linear coefficient is 7.3 × 10⁻⁶/K. The mean coefficient is 0.9 at 100 K, 5.3 at 200 K, 8.3 at 400 K, 8.8 at 500 K, 9.3 at 700 K, 9.5 at 1000 K and 9.6 at 1300 K, and averages 9.0 from 300 to 1000 K. The modes and the stiffness are kept as at 0 K, so a real crystal's coefficient usually rises further when hot.", "At 300 K the coefficient is the mean Grüneisen parameter, 0.81, times the heat capacity, 3.01 J/(K cm³), over three times the bulk modulus, 110.4 GPa by Reuss's bound, all at the volume that zero-point motion gives at 0 K. The first two multiply to the thermal pressure coefficient, by which the pressure rises at fixed volume: 2.43 MPa/K. The full quasi-harmonic approximation, which lets the crystal soften as it swells and here, as a simplification, takes each frequency as a straight line in the strain, gives 7.7 × 10⁻⁶/K, and in insulators tends to overshoot.", "The lowest third of the modes, at 134 cm⁻¹ on average and with 58% of their kinetic energy on F, have a Grüneisen parameter of −0.38, and add −1.3 × 10⁻⁶/K to the mean coefficient. For the middle third (254 cm⁻¹, 58% on F) those are 1.10 and 3.4, and for the highest (415 cm⁻¹, 84% on F) 2.03 and 5.2. In the coarser set of wavevectors the parameters differ from these by up to 0.06, and the frequencies by up to 1%.", "Modes with a negative Grüneisen parameter, which stiffen as the crystal swells, take 1.9 × 10⁻⁶/K from the mean coefficient, which is 21% of what the rest adds. In the coarser set that share is 19%. They lie at 120 cm⁻¹ on average, with 69% of their kinetic energy on F.", "Zero-point motion changes the static crystal's volume by +0.83%, and warming to 300 K by a further +0.29%, which makes 11.82 Å³ per atom. That takes the bulk modulus from the static crystal's 114.2 GPa to 109.1. The heat capacity at 300 K is 21.4 J/(K·mol of atoms) at constant volume, and 21.5 at constant pressure.", "The calculated modes' frequencies follow, in cm⁻¹ at the volume of 0 K, with each one's Grüneisen parameter under an even pressure in brackets. At q = (0, 0, 1/6), which stands for 16.7% of the zone: 2 × 52 (−0.03), 94 (−5.07), 114 (1.13), 2 × 172 (−1.01), 197 (0.47), 220 (0.51), 2 × 256 (1.02), 2 × 286 (1.92), 378 (1.79), 379 (2.41), 2 × 396 (2.79), 498 (1.02), 502 (1.66). At q = (1/2, 0, 1/6), which stands for 33.3% of the zone: 2 × 107 (−0.43), 2 × 125 (0.10), 2 × 180 (0.54), 2 × 184 (0.79), 2 × 244 (0.73), 2 × 301 (1.61), 2 × 346 (2.24), 2 × 407 (2.03), 2 × 503 (1.76). At q = (1/2, 1/2, 1/6), which stands for 16.7% of the zone: 2 × 82 (−1.08), 2 × 134 (−0.12), 2 × 155 (0.31), 2 × 161 (0.62), 2 × 286 (1.84), 2 × 302 (0.72), 2 × 365 (1.82), 2 × 395 (2.75), 2 × 481 (1.67). At Z, which stands for 8.3% of the zone: 2 × 135 (−1.34), 2 × 168 (−0.40), 2 × 178 (0.91), 2 × 182 (−0.39), 2 × 279 (1.08), 2 × 337 (1.73), 2 × 370 (1.50), 2 × 374 (3.17), 2 × 469 (1.72). At R, which stands for 16.7% of the zone: 2 × 127 (−0.44), 2 × 162 (−0.58), 2 × 165 (0.79), 2 × 177 (−0.66), 2 × 298 (2.58), 2 × 304 (1.56), 2 × 357 (1.34), 2 × 424 (1.50), 2 × 453 (2.41). At A, which stands for 8.3% of the zone: 2 × 94 (−2.68), 2 × 156 (−0.74), 2 × 191 (0.89), 2 × 192 (0.02), 2 × 272 (1.04), 2 × 345 (1.55), 2 × 349 (1.56), 2 × 374 (3.17), 2 × 472 (1.78). Here q is in the reciprocal axes of the conventional cell.", "In DFT the crystal is stable at the wavevectors that were calculated, near the volume that zero-point motion gives it, and hasn't been tested elsewhere. It is stable throughout the zone in the learned potential PET-OMat, on a structure that the potential relaxed and DFT didn't. Left out are defects, melting and other changes of phase, and any anharmonicity beyond the modes' shift with strain. The spins keep their order at 0 K, so what its loss does to the volume, which makes Invar and other magnets shrink, is left out too."]}, "run_times": {"this_calculation": ["The learned potential PET-OMat, relaxation, and quasi-harmonic phonons in supercells (6-atom unit cell): 48 s on 4 vCPUs (AMD EPYC).", "r²SCAN+U single point, 24 runs (spin-polarised): from 11 s (6 atoms, 300 k-points) to 1.8 min (12 atoms, 4×4×4 k-mesh) on 4 vCPUs (AMD EPYC), summing to 24 min.", "r²SCAN+U single point, 26 runs (spin-polarised): from 70 s (24 atoms, 32 k-points) to 5.2 min (36 atoms, 30 k-points) on 16 vCPUs, summing to 63 min.", "Together these used 18 vCPU-hours."]}}